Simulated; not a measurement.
{"formula": "BeZnGe2As4", "space_group": "I-42m", "property": "point defect", "of": {"defect": "As vacancy"}, "method": {"name": "HSE06 supercell at one k-point, with the atoms held where r²SCAN left them after a search in PBEsol, and corrected for its size", "program": "VASP 6.6.1, with our DFT code for the band gap and the permittivities, our DFT code for the step to the valence-band top, and pydefect 0.10.1 for the correction", "known_error": "Seven anion vacancies' levels were 0.5 eV from measured ones on average; those tests had no host whose gap r²SCAN closes. Any check of this hybrid's levels against measurement, here or in the notes, used r²SCAN's step from the supercell's highest filled level to the valence-band top. None was repeated with the hybrid's own step, which is used here. That step is calculated in our DFT code, and is taken to be the same in VASP."}, "caution": "Some of these results are doubtful; see the notes after them.", "structure": {"cell": {"a": 5.536, "c": 10.987}, "sites": [["Be", "2a", 0, 0, 0], ["Zn", "2b", 0, 0, 0.5], ["Ge", "4d", 0, 0.5, 0.25], ["As", "8i", 0.2367, 0.2367, 0.1157]], "relaxed_in": "r²SCAN", "starting_structure": "a calculated one from the Alexandria database"}, "values": {"host_band_gap_eV": 0.46, "stable_charges": [1, 0], "transition_levels": [{"charges": "+1/0", "above_valence_band_eV": 0.36, "below_conduction_band_eV": 0.1}]}, "ground_state": {"method": "r²SCAN", "program": "our DFT code", "energy_above_hull_meV_per_atom": 15, "magnetic_order": "none"}, "notes_on_the_results": {"notes": ["Charges from +3 to −1 were calculated, in a supercell of 48 atoms whose images lie 10.3 Å apart. There, at one mean-value k-point, away from Γ, VASP relaxed eleven defect structures with PBEsol, and then, with r²SCAN, the best at each charge that the defect held. A relaxation stops, often at its first step in the second functional, once it is predicted to gain under 4 meV more in the first or 8 meV in the second, and that gain is counted. One that runs out of steps may have up to 50 meV left. The size correction (after Kumagai and Oba) uses a static permittivity of 12.9 to 13.2 by axis, from our DFT code's perturbation theory with r²SCAN. That functional gives this crystal a direct gap of only 0.35 eV, so the permittivity is a rough one, from a coarse k-mesh that avoids the points of high symmetry.", "VASP then ran HSE06 on three of the defect's structures and on the perfect cell, with the atoms held. Those are the states that were stable in r²SCAN or might become so, and the hybrid hasn't tested any other charge. The valence-band top is the perfect cell's highest level, moved by HSE06's own step from its k-point to the true top, and the gap of 0.5 eV is HSE06's by our DFT code. The step from the perfect cell's highest filled level to the valence-band top is 0.26 eV, by two HSE06 runs in our DFT code on r²SCAN's structures: the perfect supercell at its one k-point, and the crystal's own cell on a k-mesh. Having only one k-point shifts that level, usually downwards through the exact exchange, and counting the step from it cancels that error.", "As the Fermi level rises through the gap, the defect's charge goes from +1 to 0. (+1/0) lies 0.36 eV above the valence-band top and 0.10 eV below the conduction-band bottom. No negative state was found to be stable in the gap (though the crossing (0/−1) lies only 0.26 eV inside the conduction band).", "Counting from the valence-band top, the study from r²SCAN's energies, in the same gap, has no level in the gap.", "At a charge of +1, its nearest Be (at first 2.25 Å away) moves about 0.4 Å outwards, its nearest Zn (at first 2.42 Å away) moves about 0.25 Å outwards, and its 2 nearest Ge (at first 2.45 Å away) move about 0.25 Å inwards. At a charge of 0, with one unpaired electron and 55% of the atoms' spin on two Ge and two As, its nearest Be (at first 2.25 Å away) moves about 0.35 Å outwards, its nearest Zn (at first 2.42 Å away) moves about 0.2 Å outwards, and its 2 nearest Ge (at first 2.45 Å away) move about 0.3 Å inwards.", "The remaining notes are on the crystal's structure and ground state.", "In r²SCAN, a gap as narrow as this crystal's is often half the real one, or less."]}, "run_times": {"this_property": ["Our DFT code, r²SCAN single point, 2 runs (8 atoms): 6 s (75 k-points) and 9 s (245 k-points) on 4 vCPUs (AMD EPYC).", "Our DFT code, r²SCAN single point with band energies, 4 runs (8 atoms, 147 k-points): from 8 s (bands at 7 k-points) to 17 s (bands at 90 k-points) on 4 vCPUs (AMD EPYC), summing to 41 s.", "Our DFT code, HSE06 single point with band energies, 2 runs (8 atoms, 5×5×5 k-mesh, bands at 3 k-points): 78 to 80 s each on 16 vCPUs (AMD EPYC).", "Our DFT code, r²SCAN DFPT permittivity and Born charges with their ground state (8 atoms, 75 k-points): 11 min on 4 vCPUs (AMD EPYC).", "Our DFT code, r²SCAN DFPT Γ-point phonons with their ground state (8 atoms, 75 k-points): 7.8 min on 16 vCPUs (AMD EPYC).", "pydefect, finite-size charge corrections, 13 runs: 2 to 4 s each on 4 vCPUs, summing to 30 s.", "Our DFT code, HSE06 single point of the perfect supercell for the step to the valence-band top (48 atoms, 1 k-point): 7 s on 16 vCPUs (Intel Xeon).", "Our DFT code, HSE06 single point with band edges for the step to the valence-band top (8 atoms, 125 k-points): 10 s on 16 vCPUs (Intel Xeon).", "Its runs, timed or not, include those on the perfect crystal, and the semilocal search for the defect's structures."]}}